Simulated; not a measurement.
{"formula": "CaTi2O5", "space_group": "Pbam", "property": "large polarons", "method": {"name": "r²SCAN, by Fröhlich's model and Feynman's solution of it, from the band masses, the Born charges and the vibrations at Γ", "program": "dft", "known_error": "In our tests on six simple semiconductors and halides, the electrons' coupling lay within 20% of the value that follows from measurements in five (listed by Devreese, arXiv:cond-mat/0004497) and was half of it in CuCl (whose measured phonon we took from memory), and holes, edges of d or f bands and compounds of Pb, Bi or Po weren't tested."}, "notes": ["Masses are in electron masses, at the polar phonons' energy from each band edge, and α is the Fröhlich coupling. The model leaves out short-range forces, which can trap a carrier whatever its α.", "Here k is in the reciprocal vectors of the cell that is given.", "The remaining notes are on the crystal's structure and ground state.", "In a wide-gap oxide of Ti, V, Nb, Ta, Mo or W, the gap in r²SCAN is typically 0 to 15% below the measured edge of absorption, by our tests."], "caution": "Some of these results are doubtful; see the notes after them.", "values": {"electron_frohlich_coupling": 3.83, "electron_polaron_binding_meV": 337, "electron_polaron_mass_m_e": null, "hole_frohlich_coupling": null, "hole_polaron_binding_meV": null, "hole_polaron_mass_m_e": null, "mean_longitudinal_polar_phonon_meV": 83}, "structure": {"cell": {"a": 7.559, "b": 8.531, "c": 5.854}, "sites": [["Ca", "4g", 0.1362, 0.3353, 0], ["Ti", "4e", 0, 0, 0.2407], ["Ti", "4h", 0.1152, 0.6424, 0.5], ["O", "4f", 0, 0.5, 0.2871], ["O", "4g", 0.1566, 0.0564, 0], ["O", "4h", 0.1585, 0.0742, 0.5], ["O", "8i", 0.1046, 0.7946, 0.2606]], "relaxed_in": "r²SCAN", "starting_structure": "a guess, made by putting other elements into another crystal's structure, and relaxing or resizing it with learned potentials"}, "ground_state": {"method": "r²SCAN", "program": "dft", "energy_above_hull_meV_per_atom": 0, "magnetic_order": "none"}, "notes_on_the_results": {"notes": ["ε∞ is 4.86 and ε₀ is 28.4, and 1/ε∞ − 1/ε₀, as a mean over directions, is 0.169. The longitudinal polar modes that screen most lie between 50 and 102 meV.", "Electrons, at Γ: the conductivity mass is 2.1, and α uses ⟨√m⟩² = 3.1. Summed over the polar modes, α is 3.83, and with a mean phonon of 83 meV the length √(ħ/2mω) is 3.9 Å. The polaron is bound by 337 meV, and its mass is 11. With the band's anisotropy, the coupling is taken to add to the polaron's mass as α = 5.55 would in a round band. By direction and band, the masses run from about 0.82 to 9.1 or more, so one mass stands for them only roughly. The polaron's mass counts as no value, since at so strong a coupling it rises steeply with any error in α, and the carrier may trap itself.", "Holes, at the zone-boundary point k = (0, 0.5, 0): the conductivity mass is 3.4, and α uses ⟨√m⟩² = 4.1, over 2 bands. Summed over the polar modes, α is 4.47, and with a mean phonon of 83 meV the length √(ħ/2mω) is 3.3 Å. The polaron is bound by 396 meV, and its mass is 18. With the band's anisotropy, the coupling is taken to add to the polaron's mass as α = 5.58 would in a round band. The bands' mixing, which is left out, would make the polaron heavier. By direction and band, the masses run from about 1.2 to 11 or more, so one mass stands for them only roughly. The polaron's mass is unsure, since at so strong a coupling it rises steeply with any error in α, and the carrier may trap itself. None of these numbers for the holes counts as a value, since in r²SCAN another valley at a point near k = (0, 0, 0.2), or a flat stretch of the band, lies within 0.05 eV of their edge, and the model leaves that out."]}, "run_times": {"this_property": ["r²SCAN DFPT Γ-point phonons, permittivity and Born charges with their ground state (32 atoms, 24 k-points, further k-points of its own for the field's response): 92 s on 16 vCPUs (AMD EPYC).", "r²SCAN single point with band energies, 4 runs (32 atoms, 24 k-points): from 9 s (bands at 14 k-points) to 18 s (bands at 56 k-points) on 16 vCPUs (AMD EPYC), summing to 51 s.", "r²SCAN single point with band energies, 3 runs (32 atoms, 24 k-points): from 19 s (bands at 10 k-points) to 28 s (bands at 6 k-points) on 4 vCPUs (AMD EPYC), summing to 66 s.", "Together these used 43 vCPU-minutes."]}}